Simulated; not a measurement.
{"formula": "Rb2Ni3S4", "space_group": "Fmmm", "property": "infrared spectrum", "method": {"name": "r²SCAN, from the harmonic vibrations at Γ and the Born charges", "program": "dft", "known_error": "In our tests of r²SCAN on 200 measured infrared and Raman lines of 41 crystals, half of the frequencies were within 1.6% and nine in ten within 7%, soft ones worst, but no intensity was compared with a measurement."}, "notes": ["Only a few kinds of bond are examined in naming a mode's motion, so it may also stretch others.", "The lines are at their harmonic, transverse frequencies. Stability away from Γ wasn't calculated. Intensities are areas, averaged over directions and for a mole of the formula as it's written. A relative one has the largest as 100, and is null where symmetry forbids the line. Brackets give the direction of the field that is absorbed. Only the main shares of the kinetic energy are given."], "caution": "Some of these results are doubtful; see the notes after them.", "structure": {"cell": {"a": 5.865, "b": 9.934, "c": 13.804}, "sites": [["Rb", "8i", 0, 0, 0.3383], ["Ni", "4a", 0, 0, 0], ["Ni", "8e", 0.25, 0.25, 0], ["S", "16m", 0, 0.1677, 0.1037]], "relaxed_in": "r²SCAN", "starting_structure": "a calculated one from the Materials Project"}, "values": {"infrared_active_lines": 13, "strongest_line_cm-1": 93, "its_intensity_km_per_mol": 73.6, "total_intensity_km_per_mol": 358, "highest_polar_longitudinal_frequency_cm-1": 364, "lines": [{"frequency_cm-1": 68, "symmetry": "B3g", "relative_intensity": null, "raman_active": true, "kinetic_energy": "Rb 99%"}, {"frequency_cm-1": 71, "symmetry": "B1u (∥ c)", "relative_intensity": 88, "raman_active": false, "kinetic_energy": "Rb 64%, Ni 20%, S 16%"}, {"frequency_cm-1": 79, "symmetry": "Ag", "relative_intensity": null, "raman_active": true, "kinetic_energy": "Rb 100%"}, {"frequency_cm-1": 83, "symmetry": "B2g", "relative_intensity": null, "raman_active": true, "kinetic_energy": "Rb 100%"}, {"frequency_cm-1": 84, "symmetry": "B3u (∥ a)", "relative_intensity": 84, "raman_active": false, "kinetic_energy": "Rb 64%, Ni 22%"}, {"frequency_cm-1": 93, "symmetry": "B2u (∥ b)", "relative_intensity": 100, "raman_active": false, "kinetic_energy": "Rb 64%, Ni 23%"}, {"frequency_cm-1": 133, "symmetry": "B3u (∥ a)", "relative_intensity": 0, "raman_active": false, "kinetic_energy": "Ni 100%"}, {"frequency_cm-1": 166, "symmetry": "B1u (∥ c)", "relative_intensity": 0, "raman_active": false, "kinetic_energy": "Ni 51%, S 49%"}, {"frequency_cm-1": 168, "symmetry": "Au", "relative_intensity": null, "raman_active": false, "kinetic_energy": "Ni 51%, S 49%"}, {"frequency_cm-1": 181, "symmetry": "B3u (∥ a)", "relative_intensity": 1, "raman_active": false, "kinetic_energy": "Ni 84%, S 16%"}, {"frequency_cm-1": 183, "symmetry": "B2u (∥ b)", "relative_intensity": 1, "raman_active": false, "kinetic_energy": "Ni 83%, S 17%"}, {"frequency_cm-1": 225, "symmetry": "B2u (∥ b)", "relative_intensity": 0, "raman_active": false, "kinetic_energy": "S 57%, Ni 43%"}, {"frequency_cm-1": 242, "symmetry": "B2g", "relative_intensity": null, "raman_active": true, "kinetic_energy": "S 100%"}, {"frequency_cm-1": 246, "symmetry": "B3g", "relative_intensity": null, "raman_active": true, "kinetic_energy": "S 99%"}, {"frequency_cm-1": 291, "symmetry": "B1g", "relative_intensity": null, "raman_active": true, "kinetic_energy": "S 100%"}, {"frequency_cm-1": 296, "symmetry": "Ag", "relative_intensity": null, "raman_active": true, "kinetic_energy": "S 100%"}, {"frequency_cm-1": 297, "symmetry": "B3g", "relative_intensity": null, "raman_active": true, "kinetic_energy": "S 100%", "motion": "stretches Ni–S"}, {"frequency_cm-1": 303, "symmetry": "Au", "relative_intensity": null, "raman_active": false, "kinetic_energy": "S 51%, Ni 49%", "motion": "stretches Ni–S"}, {"frequency_cm-1": 310, "symmetry": "B1u (∥ c)", "relative_intensity": 1, "raman_active": false, "kinetic_energy": "S 51%, Ni 49%", "motion": "stretches Ni–S"}, {"frequency_cm-1": 345, "symmetry": "B1u (∥ c)", "relative_intensity": 85, "raman_active": false, "kinetic_energy": "S 57%, Ni 43%", "motion": "stretches Ni–S"}, {"frequency_cm-1": 346, "symmetry": "B3u (∥ a)", "relative_intensity": 63, "raman_active": false, "kinetic_energy": "Ni 57%, S 43%", "motion": "stretches Ni–S"}, {"frequency_cm-1": 347, "symmetry": "B2u (∥ b)", "relative_intensity": 60, "raman_active": false, "kinetic_energy": "Ni 57%, S 43%", "motion": "stretches Ni–S"}, {"frequency_cm-1": 364, "symmetry": "B2u (∥ b)", "relative_intensity": 2, "raman_active": false, "kinetic_energy": "Ni 57%, S 43%", "motion": "stretches Ni–S"}, {"frequency_cm-1": 376, "symmetry": "Ag", "relative_intensity": null, "raman_active": true, "kinetic_energy": "S 100%", "motion": "stretches Ni–S"}]}, "ground_state": {"method": "r²SCAN", "program": "dft", "energy_above_hull_meV_per_atom": 0, "magnetic_order": "none"}, "notes_on_the_results": {"notes": ["By symmetry, the optical modes are 3Ag + B1g + 2B2g + 3B3g, seen in Raman spectra alone; 4B1u + 5B2u + 4B3u, seen in infrared spectra alone; and 2Au, seen in neither.", "The second strongest line, at 71 cm⁻¹, is 88% as strong as the strongest, so a small error could make them change places.", "The Born charges, as means over directions and each element's atoms, are 1.38 for Rb, 0.08 for Ni and −0.75 for S. A line's dipole needn't follow from the mean Born charges, since their principal values run from −0.41 to 0.44 for Ni.", "The remaining notes are on the crystal's structure and ground state.", "At its size, the gap in r²SCAN is typically 20 to 40% too narrow, by our tests, and can be under half the real one."]}, "run_times": {"this_property": ["r²SCAN DFPT Γ-point phonons, permittivity and Born charges with their ground state (9 atoms, 135 k-points, further k-points of its own for the field's response): 26 s on 16 vCPUs (AMD EPYC)."]}}